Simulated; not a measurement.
{"property": "capture of carriers at a defect's level", "host": "silicon", "formula": "Si", "space_group": "Fd-3m", "defect": "Se on a site of Si next to an interstitial O", "symbol": "Se_Si–O_i", "level": "(+2/+1)", "series": ["Capture at the levels of Se_Si–O_i in silicon", "Capture at the (+2/+1) level of Se_Si in silicon, alone and with a neighbouring defect", "Capture at the (+2/+1) level of O_i in silicon, alone and with a neighbouring defect"], "method": "Every value is calculated by DFT, and not measured, in our plane-wave PAW DFT code. Each is under its method's name: the screened hybrid HSE06; DD-r²SCAN, which is r²SCAN with a share of 1/ε∞ = 0.089 of unscreened exact exchange; the middle-range hybrid HISS; or plain r²SCAN, whose gap is too narrow. The cell has 216 sites, on r²SCAN's lattice, with a shifted 2×2×2 k-mesh and smooth cutoffs centred on 510 eV (HSE06 and HISS) and 540 eV (DD-r²SCAN and r²SCAN). Each charge's start came from a search of many sites, shapes and spins in r²SCAN and HSE06, on an earlier build. HSE06 relaxed those starts. To find two states that a downhill path joins, one charge's structure is then given the other charge and relaxed. Each method relaxed both states at those spins, and followed each along the line through the minima, with closed shells kept unpolarised. Lower electronic states were searched for at both minima's structures, and not at the other points. The points take a looser SCF tolerance than the default, which moved a test's energy by under 0.2 meV. Where the carrier leaves its orbital on the defect, the difference of the two curves is extended as a straight line. Levels have Kumagai and Oba's correction (Phys. Rev. B 89, 195205), and count from that method's own band edges. Cross-sections follow Alkauskas, Yan and Van de Walle (Phys. Rev. B 90, 075202), on each method's anharmonic curves. All take HSE06's electron–phonon coupling with the bands within 26 meV of the edge, uncorrected for the cell's charge, and a point charge's Sommerfeld factor at HSE06's harmonic mean mass. That analysis is by our own code. There is no spin–orbit coupling, dispersion term, vibrational entropy or narrowing of the gap by vibrations.", "lab_check": {"result": "This kind missed most of the marks that were set before it was compared with measurements. Only its levels passed. The figures are HSE06's, mostly for Si, Ge and GaN, and no gate oxide or silicon nitride was checked.", "levels": "Passed in HSE06 and DD-r²SCAN, and missed in the other two. 55 of 57 were found, and missed by 0.13 eV on average (10% of the gap), and by up to 0.67. DD-r²SCAN's missed by 0.13, HISS's by 0.18 and r²SCAN's by 0.28. Differences within a host missed by 0.14 eV, which is 90% of their mean size, though those over 0.2 eV had the right sign in 93% of pairs. The only three in oxides (Ga₂O₃ and ZnO) were all about 0.4 eV too shallow (34 to 71% of their depth). HSE06's gaps of GaN and AlN are 8% too narrow, and the other hybrids' 5 to 16% too wide. Oxides' gaps may be further off.", "relaxation_energies": "Missed. 20 were too large by 0.17 eV on average (53% of the measured mean), as an offset and not a factor, and the other hybrids' were larger still. In GaN about 0.07 eV of that comes from how the measured ones are defined. Changes within a host were good to 28%, and those over 0.1 eV had the right sign in 96% of pairs. Ten phonon energies were 37% too low, largely as they leave out the ions beyond the cell.", "light": "Missed. All 16 energies were too low, by 0.45 eV on average (17%; DD-r²SCAN's missed by 12% and HISS's by 11%) and by up to 1.3 in ZnO, though changes over 0.2 eV within a host all had the right sign. Ten widths in GaN were within 11% on average, but their order was unreliable.", "cross_sections": "Missed badly. 30 of 44 got a value. The 16 that release under three times their relaxation energy were off by a median factor of 10, and by up to 10⁵. The other 14 were off by a median factor of about 6,000, and by up to 10¹⁰ or more, nearly all too low, as were all 7 at attractive centres.", "barriers": "Missed. The cross-sections' own had a value for only 11, which missed by 0.02 eV on average, or as much as their size. Of the 16 classical barriers on the curves, 8 were under 0.1 eV, and the rest were 0.12 to 2.3 eV. So a high barrier or a small cross-section here doesn't show that the real capture is slow."}, "known_error": "A random sample, of 69 levels of 25 defects, was repeated in HSE06 in a cell about twice as large, at one k-point. In gaps over 2 eV the levels moved by 0.3% of the gap on average, the relaxation energies by 1.5% of their mean and the barriers by 5% of theirs. In narrower gaps those were 1.3%, 7% and 27%, the last mostly in a few cases. Cross-sections typically moved under twofold, but at worst by over 10⁵ (in Ge). By the later, fuller set of those repeats, about one in nine distances between the minima, and one in seven Huang–Rhys factors, moved by 10% or more. Searching 26 crossings in all coordinates changed their barriers by about 20% of their mean, and lowered 5 by over 0.1 eV. In a small cell, VASP's HSE06 repeated 172 sums of the two relaxation energies to 0.3% of their mean in the wider gaps, and to 0.5% in the narrower. In one more it ended in another electronic state, and was 55% higher. A barrier that rests on an extended curve is rough. Searching 61 defects again, with three times the random moves, found a lower state at 7 of their 183 stable charges (4%).", "definitions": "Q is the mass-weighted distance along the straight line from the higher charge's minimum (x = 0) to the lower's (x = 1). A charge's relaxation energy is its energy at the other's structure above its own minimum. Its phonon energy is from the cell's curvature along Q about that minimum, and its Huang–Rhys factor counts the phonons in its relaxation. A barrier on the curves is the least classical energy at which the two states meet, with the carrier at its band's edge. Tunnelling or a crossing off the line can make a real activation energy far lower, and a repulsive centre's field adds to it. Marcus's is (released − λ)²/4λ, for the mean relaxation energy λ, where the two are within twofold. A capture is inverted if it releases more than the final charge's relaxation energy. Light's energies are vertical ones, between the level and that band's edge. They're given where they lie in the gap and both charges keep the carrier on the defect, and don't show that it glows. A width is at half height, for a Gaussian. It takes one vibration along the line for all those in the cell, and so is narrower than they would give wherever soft and stiff ones both take part. A cross-section is for direct capture by many phonons alone, into one final structure, and is the coefficient over √(3kT/m), with the density-of-states mass. It leaves out capture through excited or hydrogen-like states, other vibrations, Auger capture and light, so a real one can be far larger. The carrier is taken to be in its band, though many oxides trap holes by themselves. A host's atom between the sites, with an empty site beside it, has sometimes just swung aside by about 1 Å, with its bonds whole. A small v is a vacancy.", "notes_with_values_in_HSE06_unless_they_name_another_method": ["Some of these results are doubtful; see the notes after them."], "band_gap_eV": {"HSE06": 1.14, "DD-r²SCAN": 1.15, "HISS": 1.42, "r²SCAN": 0.77}, "level_above_valence_band_eV": {"HSE06": 0.59, "DD-r²SCAN": 0.52, "HISS": 0.82, "r²SCAN": 0.27}, "distance_between_the_minima_u½Å": {"HSE06": 0.71, "DD-r²SCAN": 0.76, "HISS": 2.06, "r²SCAN": 0.7}, "longest_move_of_an_atom_Å": {"HSE06": 0.05, "DD-r²SCAN": 0.06, "HISS": 0.23, "r²SCAN": 0.05}, "states": [{"charge": 2, "net_spin_μB": 0, "structure_in_HSE06": "One O lies between the sites, with 2 Si at 1.59 to 1.64 Å. One Se lies on a 4-fold site of Si, with 4 Si at 2.43 to 2.53 Å and 1 O at 2.91 Å. Those two atoms are 2.91 Å apart. Of the host's other atoms, these have drawn apart: Si–Si from 2.36 to 3.16 Å.", "relaxation_energy_eV": {"HSE06": 0.05, "DD-r²SCAN": 0.05, "HISS": 0.22, "r²SCAN": 0.04}, "phonon_energy_meV": {"HSE06": 28, "DD-r²SCAN": 27, "HISS": 25, "r²SCAN": 27}, "Huang_Rhys_factor": {"HSE06": 1.6, "DD-r²SCAN": 1.8, "HISS": 8.8, "r²SCAN": 1.5}}, {"charge": 1, "net_spin_μB": 1, "structure_in_HSE06": "One O lies between the sites, with 2 Si at 1.60 to 1.63 Å. One Se lies on a 4-fold site of Si, with 4 Si at 2.42 to 2.58 Å and 1 O at 2.87 Å. Those two atoms are 2.87 Å apart. Of the host's other atoms, these have drawn apart: Si–Si from 2.36 to 3.15 Å.", "relaxation_energy_eV": {"HSE06": 0.04, "DD-r²SCAN": 0.05, "HISS": 0.08, "r²SCAN": 0.04}, "phonon_energy_meV": {"HSE06": 26, "DD-r²SCAN": 26, "HISS": 17, "r²SCAN": 26}, "Huang_Rhys_factor": {"HSE06": 1.6, "DD-r²SCAN": 1.8, "HISS": 4.6, "r²SCAN": 1.5}}], "electron_capture": {"reaction": "Se_Si–O_i(+2) + e⁻ → Se_Si–O_i(+1)", "centre": "attractive", "energy_released_eV": {"HSE06": 0.55, "DD-r²SCAN": 0.63, "HISS": 0.6, "r²SCAN": 0.51}, "barrier_rests_on_an_extended_curve_in": "DD-r²SCAN", "barrier_on_the_curves_eV": {"HSE06": "not found, as too few points count", "DD-r²SCAN": "over 2.5", "HISS": "not found, as the level stops moving", "r²SCAN": "not found, as too few points count"}, "Marcus's_barrier_eV": {"HSE06": 1.43, "DD-r²SCAN": 1.78, "r²SCAN": 1.37}, "emitted_light_eV": {"HSE06": 0.5, "DD-r²SCAN": 0.59, "HISS": 0.52, "r²SCAN": 0.47}, "its_width_at_0_K_eV": {"HSE06": 0.08, "DD-r²SCAN": 0.08, "HISS": 0.05, "r²SCAN": 0.07}, "absorbed_light_that_frees_the_carrier_eV": {"HSE06": 0.59, "DD-r²SCAN": 0.68, "HISS": 0.82, "r²SCAN": 0.55}, "doubts_on_the_cross_section": "An attractive centre often captures much faster through its hydrogen-like states.", "direct_multiphonon_cross_section_at_300_K_cm²": {"DD-r²SCAN": "under 1e-24"}, "in_HSE06": {"coupling_eV_per_u½Å": 0.038, "coupling_taken_at": "Se_Si–O_i(+1)", "Sommerfeld_factor_at_300_K": 15.0}}, "hole_capture": {"reaction": "Se_Si–O_i(+1) + h⁺ → Se_Si–O_i(+2)", "centre": "repulsive", "energy_released_eV": {"HSE06": 0.59, "DD-r²SCAN": 0.52, "HISS": 0.82, "r²SCAN": 0.27}, "barrier_rests_on_an_extended_curve_in": "HISS", "barrier_on_the_curves_eV": {"HSE06": 1.87, "DD-r²SCAN": 1.22, "HISS": 1.49, "r²SCAN": 0.31}, "Marcus's_barrier_eV": {"HSE06": 1.71, "DD-r²SCAN": 1.14, "r²SCAN": 0.33}, "emitted_light_eV": {"HSE06": 0.55, "DD-r²SCAN": 0.47, "HISS": 0.6, "r²SCAN": 0.23}, "its_width_at_0_K_eV": {"HSE06": 0.08, "DD-r²SCAN": 0.09, "HISS": 0.15, "r²SCAN": 0.08}, "absorbed_light_that_frees_the_carrier_eV": {"HSE06": 0.64, "DD-r²SCAN": 0.56, "HISS": 0.9, "r²SCAN": 0.31}, "doubts_on_the_cross_section": "In HSE06 the capture releases over three times its relaxation energy, where one vibration gives far too little, and other routes usually take over.", "direct_multiphonon_cross_section_at_300_K_cm²": {"HSE06": "under 1e-24", "DD-r²SCAN": "under 1e-24", "HISS": "under 1e-24", "r²SCAN": 8.5e-20}, "in_HSE06": {"coupling_eV_per_u½Å": 0.0057, "coupling_taken_at": "Se_Si–O_i(+2)", "Sommerfeld_factor_at_300_K": 0.042}}, "agreement_between_methods": {"the_level_lies": {"in the gap's upper half": "HSE06 and HISS", "in the gap's lower half": "DD-r²SCAN and r²SCAN"}, "the_electron's_capture_is": {"inverted": "HSE06, DD-r²SCAN, HISS and r²SCAN"}, "the_hole's_capture_is": {"inverted": "HSE06, DD-r²SCAN, HISS and r²SCAN"}, "range_of_λ_among_the_hybrids_as_percent_of_its_mean": 129}, "atoms_in_HSE06": {"orbital_that_takes_the_carrier": "By Löwdin's projections at x = 0.5 and one k-point, which can make like atoms differ, it has 18% on Si4 (mostly p), 14% on Si5 (mostly p), 9% on Se1 (mostly s), 8% on Si1 (mostly p) and 7% on Si3 (mostly p), and 14% on the half of the atoms that is furthest from the defect.", "bonds_and_near_distances_that_change_most_Å_from_+2_to_+1": ["Si5–Se1 2.527 → 2.585", "Si4–Se1 2.527 → 2.584", "Si1–Se1 2.480 → 2.450", "Si9–Si5 2.351 → 2.331", "Si4–Si10 2.351 → 2.331", "Si8–Si5 2.358 → 2.340"], "columns": "atom | place at x = 0, in Å from the defect's middle | move to x = 1, in Å | moments at x = 0 and 1, in μB", "nearest_atoms": ["Se1 | -1.02 -0.21 1.02 | -0.01 0.01 0.01 | 0.00 0.05", "O1 | 1.02 0.21 -1.02 | -0.03 -0.02 0.03 | 0.00 0.01", "Si1 | 0.30 1.43 -0.30 | -0.03 0.00 0.03 | 0.00 0.06", "Si2 | 2.06 -0.52 -2.06 | -0.02 0.01 0.02 | 0.00 0.00", "Si3 | -2.41 1.22 2.41 | 0.01 0.02 -0.01 | 0.00 0.06", "Si4 | -2.33 -1.69 -0.56 | -0.03 -0.03 -0.03 | 0.00 0.14", "Si5 | 0.56 -1.69 2.33 | 0.03 -0.03 0.03 | 0.00 0.14", "Si6 | 0.52 -1.72 -3.33 | -0.01 0.00 0.01 | 0.00 0.00", "Si7 | 3.33 -1.72 -0.52 | -0.01 0.00 0.01 | 0.00 0.00", "Si8 | -0.92 -3.00 3.62 | 0.01 -0.01 0.00 | 0.00 0.02", "Si9 | 1.84 -0.23 3.64 | 0.01 -0.01 0.01 | 0.00 0.02", "Si10 | -3.64 -0.23 -1.84 | -0.01 -0.01 -0.01 | 0.00 0.02"]}, "curves_in_HSE06": {"columns": "x | Q in u½Å | the cell's energy in eV above its own minimum, of Se_Si–O_i(+2) | of Se_Si–O_i(+1). Brackets mark a point that the curve leaves out, as one charge's electrons are changing their state there or before it, and a dash one that wasn't obtained.", "points": ["-6.71 | -4.79 | 2.636 | –", "-5.11 | -3.65 | 1.428 | (1.763)", "-3.47 | -2.48 | 0.622 | (0.907)", "-1.74 | -1.24 | 0.148 | 0.331", "0.00 | 0.00 | 0.000 | 0.043", "0.25 | 0.18 | 0.003 | 0.024", "0.50 | 0.36 | 0.011 | 0.011", "0.75 | 0.54 | 0.026 | 0.003", "1.00 | 0.71 | 0.045 | 0.000", "2.81 | 2.00 | 0.344 | 0.137", "4.79 | 3.42 | 0.970 | 0.595", "6.84 | 4.88 | 1.927 | 1.397", "8.99 | 6.42 | 3.270 | 2.600"]}, "host_crystal": {"primitive_cell_Å": ["0.0000 2.7221 -2.7221", "-2.7221 -2.7221 0.0000", "0.0000 2.7221 2.7221"], "supercell_matrix": [[-3, -6, -3], [-3, 0, 3], [-3, 0, -3]], "nearest_image_Å": 16.3, "means_over_directions_in_HSE06": {"optical_permittivity": 11.22, "static_permittivity": 11.2}, "masses_of_one_band_and_valley_in_HSE06": {"electron": {"density_of_states": 0.32, "harmonic_mean": 0.26}, "hole": {"density_of_states": 0.57, "harmonic_mean": 0.22}}}, "notes_on_the_results": {"notes_with_values_in_HSE06_unless_they_name_another_method": ["In HISS the level stops moving along the line before it reaches the conduction band. An excited state, which an extended curve may follow, or other motions could still take it there, so this doesn't show that electrons are captured slowly.", "In HISS the carrier moves to other atoms on the way to the conduction band, and the curves follow it. Its first orbital might still reach the band."]}, "run_times": ["HSE06 relaxation and search for lower electronic states in our DFT code, 3 runs (217 atoms): 41 to 70 s each on one H200.", "HSE06 in our DFT code: both charges' relaxations, the points of both curves, and the searches for lower electronic states (217 atoms): 517 s on one H200.", "HSE06 relaxation of the perfect supercell, and band edges in the primitive cell, in our DFT code (216 atoms): 22 s on one H200.", "HSE06 electron–phonon couplings with the band edges in our DFT code (217 atoms): 527 s on one H200.", "DD-r²SCAN in our DFT code: both charges' relaxations, the points of both curves, and the searches for lower electronic states (217 atoms): 860 s on one H200.", "DD-r²SCAN relaxation of the perfect supercell, and band edges in the primitive cell, in our DFT code (216 atoms): 25 s on one H200.", "HISS in our DFT code: both charges' relaxations, the points of both curves, and the searches for lower electronic states (217 atoms): 611 s on one H200.", "HISS relaxation of the perfect supercell, and band edges in the primitive cell, in our DFT code (216 atoms): 36 s on one H200.", "r²SCAN in our DFT code: both charges' relaxations, the points of both curves, and the searches for lower electronic states (217 atoms): 3,444 s on 32 vCPUs (Intel Xeon).", "r²SCAN relaxation of the perfect supercell, and band edges in the primitive cell, in our DFT code (216 atoms): 52 s on 32 vCPUs (AMD EPYC)."]}